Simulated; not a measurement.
{"formula": "SrHI2", "space_group": "C2/m", "property": "electric field gradients and quadrupole couplings", "method": {"name": "r²SCAN+rVV10", "program": "dft", "known_error": "In our tests on 74 crystals, 83 quadrupole couplings of various elements lay typically 10% from the measured ones, and within 25% four times in five, though small ones can be far off."}, "notes": ["The gradients are for atoms at rest. Vzz is the tensor's principal value of largest size. A coupling is the size of eQVzz/h, for the isotope's tabulated quadrupole moment Q (Stone, IAEA, INDC(NDS)-0833, 2021). A site's number counts its element's sites in the structure's order.", "Spin–orbit coupling is left out, which can move the gradients at and beside I. In our tests it moved some heavy elements' by next to nothing, and Bi's in Bi₂Se₃ by over half.", "Our tests had no ²H.", "The remaining notes are on the crystal's structure and ground state.", "The gap of a halide in r²SCAN+rVV10 is typically 25 to 35% too narrow, by our tests.", "With spin–orbit coupling a gap in r²SCAN+rVV10 is usually too narrow, so it needn't be nearer the real one than the gap without."], "caution": "The crystal's structure or ground state is in some doubt; see the notes after the results.", "structure": {"cell": {"a": 15.93, "b": 4.832, "c": 8.368, "beta": 119.73}, "sites": [["Sr", "4i", 0.2302, 0, 0.2318], ["H", "4i", 0.001, 0, 0.9562], ["I", "4i", 0.1318, 0, 0.7809], ["I", "4i", 0.3811, 0, 0.6802]], "relaxed_in": "r²SCAN+rVV10", "starting_structure": "a calculated one from the Open Quantum Materials Database"}, "values": {"sites": {"Sr": {"Vzz_1e21_V_per_m2": 2.15, "asymmetry": 0.16, "isotope": "87Sr", "quadrupole_coupling_size_MHz": 15.9, "highest_NQR_line_MHz": 2.64}, "H": {"Vzz_1e21_V_per_m2": 3.07, "asymmetry": 0.05, "isotope": "2H", "quadrupole_coupling_size_MHz": 0.212, "highest_NQR_line_MHz": 0.162}, "I1": {"Vzz_1e21_V_per_m2": -4.02, "asymmetry": 0.06, "Vzz_axis": "at 69° to the line to its nearest atom, an H", "isotope": "127I", "quadrupole_coupling_size_MHz": 66.9, "highest_NQR_line_MHz": 20.0}, "I2": {"Vzz_1e21_V_per_m2": -4.19, "asymmetry": 0.21, "Vzz_axis": "at 61° to the line to its nearest atom, an H", "isotope": "127I", "quadrupole_coupling_size_MHz": 69.6, "highest_NQR_line_MHz": 20.7}}}, "ground_state": {"method": "r²SCAN+rVV10", "program": "dft", "energy_above_hull_meV_per_atom": 16, "magnetic_order": "none"}, "notes_on_the_results": {"notes": ["By Löwdin's projections, I1's p orbital along the axis of Vzz holds 1.81 electrons, and the two across it 1.78 each on average; I2's p orbital along the axis of Vzz holds 1.81 electrons, and the two across it 1.78 each on average. These counts move charge from anions to cations, so they compare only between sites with like neighbours, and to about 0.03 electron. In our tests an imbalance of under 0.2 electron followed the gradient poorly.", "The remaining notes are on the crystal's structure and ground state.", "The crystal's relaxation began in space group P-1 with 8 atoms in the primitive cell, and ended within 0.03 Å of the higher symmetry of space group C2/m.", "The crystal's strongest bonds, judged by their lengths, formed layers before its relaxation, and now form a three-dimensional network."]}, "run_times": {"this_property": ["r²SCAN+rVV10 single point with electric field gradients (8 atoms, 160 k-points): 15 s on 16 vCPUs (Intel Xeon).", "r²SCAN+rVV10 single point (8 atoms, 160 k-points): 7 s on 16 vCPUs (AMD EPYC).", "Together these used 5.9 vCPU-minutes."]}}